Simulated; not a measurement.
{"material": "amorphous SiO₂/largely crystalline HfO₂ with an oxide layer of 75% Ga and 25% Al", "family": "dipole layers between amorphous silica and largely crystalline hafnia", "design": {"dopant": "Al", "codopant": "Ga", "share": 75}, "added_cations_1e14_per_cm2": {"Al": 1.81, "Ga": 5.44}, "method": "Learned potentials made this structure. NEP89 quenched the two films, and PET-MAD relaxed them, and then, with every mass set to 25 u, melted the middle of the stack at 5000 K, held it at 3200 K for 4.5 ps, cooled it to 1400 K in 9 ps and then to 100 K, and relaxed it. r²SCAN at 500 eV (PAW, Γ point, dipole correction) then relaxed it for up to 12 steps, towards 0.12 eV/Å. Atoms tagged 0 stayed where the potentials put them, and those tagged 2 moved as one body. The undoped stacks' and crystalline oxides' values were calculated beforehand in the DFT code, with the same PAW files. A threshold shift is the vacuum step of a blank, which is the same stack with a layer of HfO₂, less this stack's.", "check_against_measurements": "This method missed its check: for six elements, differences between mean shifts were 0.32 V off, where 0.25 was allowed and predicting no change gives 0.44. That supports a large change's direction, and not its size. The other quantities are unchecked. Measured with Al alone, in other stacks: +40 mV for each 10¹⁴/cm² (Suarez-Segovia et al., IEEE Electron Device Letters), and +0.12 V for 0.56 nm of its oxide (Zheng et al., IEEE Transactions on Electron Devices, 2022). No measured shift was compared for Ga.", "limits": "There is no silicon channel, gate metal or fixed charge, and the layer was put at the interface by hand. The potentials have no explicit long-range electrostatics. PET-MAD's energies favour large dipoles more than r²SCAN's do, so it probably exaggerates differences between layers. The slab's free faces can set its gap. The melt's height is fixed by an assumed volume for each oxide, which the added thickness mostly repeats.", "note": "This is one small glass. Its step scatters from glass to glass by 0.6 to 1.2 V, depending on the layer, so only the mean of many is a prediction. A state's shares are as the DFT code divides it among the atoms, and another division would give other shares.", "zero_of_the_shifts": "The blank only adds HfO₂ to HfO₂, which should shift nothing, yet its vacuum step lies 0.26 ± 0.05 V from that of the stack with no layer, for an unknown cause. So the zero of these shifts is unsure by about that much, and those from the blank were mostly more negative than the measured ones.", "threshold_shift_of_all_cells_V": {"mean": 0.098, "standard_error": 0.073, "cells": 128, "mean_from_the_stack_with_no_layer": 0.363}, "r2SCAN": {"vacuum_step_hafnia_less_silica_eV": -1.669, "slab_gap_eV": 3.948, "highest_filled_state_shares": {"O": 0.94, "Si": 0.0, "Hf": 0.03, "Ga": 0.02, "Al": 0.0}, "lowest_empty_state_shares": {"O": 0.53, "Si": 0.02, "Hf": 0.16, "Ga": 0.29, "Al": 0.01}, "threshold_shift_V": -0.276, "largest_force_left_eV_per_angstrom": 0.093, "dopants": {"Al": {"effective_coordination_number": 3.99, "oxygen_bond_angstrom": 1.782, "share_of_its_oxygens_on_Si": 0.56, "share_of_its_oxygens_on_Hf": 0.56}, "Ga": {"effective_coordination_number": 4.0, "oxygen_bond_angstrom": 1.859, "share_of_its_oxygens_on_Si": 0.43, "share_of_its_oxygens_on_Hf": 0.62}}, "Si_O_Si_bridges": 40, "oxygens_on_one_Si": 16, "O_O_bonds": 0}, "structure_from_the_learned_potentials": {"cell_angstrom": [10.5, 10.5, 29.0], "elements": "O O O O O Si Si O Si Si Si Si O O O O O O Si O O O Si O Si Si O Si Si O O O O O O Si O O O O Si O O O O Si Si Si O O O Si Si Si O O O O O O O Si O O O Si O O Si Si O O Hf Hf O Hf Hf O Hf O O O O O Hf O O O O Hf O O Hf Hf Hf Hf Hf O Hf O O Hf Hf O O O O O O O O Hf O O Hf O Hf O O O O O Hf O O Hf O O O O O Hf O O O O Hf O Hf O O O Hf O Ga Ga O O O O Al O Ga O O O Ga Ga O Al Ga O O O", "tags": "11100010101011010011110001001100010111001110101101010011110111000111000021212112221112111112212111112221211122222222222121111112212221112112122211111111111111111111", "positions_angstrom": [[7.236, 0.648, 9.99], [1.254, 7.761, 10.05], [2.452, 2.938, 15.941], [3.056, 2.138, 5.564], [9.836, 2.84, 7.856], [6.588, 8.017, 8.813], [9.361, 5.885, 12.815], [6.633, 6.939, 7.609], [2.761, 8.21, 9.636], [5.746, 5.693, 7.121], [6.598, 1.835, 16.018], [9.728, 3.36, 6.302], [7.945, 10.174, 13.19], [6.964, 2.484, 12.024], [7.892, 8.933, 8.658], [2.275, 0.692, 11.834], [4.562, 0.267, 6.731], [6.863, 2.815, 7.796], [6.63, 6.757, 11.738], [10.054, 1.087, 12.171], [9.179, 9.632, 10.834], [6.623, 7.543, 10.325], [1.737, 2.535, 6.397], [1.404, 1.349, 7.473], [3.181, 6.99, 6.976], [0.819, 6.2, 10.32], [0.522, 5.616, 8.805], [4.098, 9.515, 7.597], [9.361, 10.11, 12.405], [3.928, 9.592, 13.186], [2.936, 9.624, 8.749], [5.341, 8.984, 8.487], [10.031, 4.957, 6.427], [0.681, 1.539, 9.899], [1.696, 6.51, 6.575], [0.927, 1.56, 11.484], [3.59, 8.185, 11.025], [10.259, 6.361, 14.058], [3.284, 7.019, 8.611], [5.412, 4.876, 8.482], [3.698, 0.565, 12.61], [1.244, 3.102, 11.777], [6.233, 5.277, 11.307], [1.871, 3.975, 7.166], [0.622, 1.772, 14.497], [6.883, 3.196, 6.202], [3.361, 6.886, 15.205], [2.257, 4.26, 12.205], [3.531, 8.483, 6.475], [3.145, 7.21, 13.617], [0.426, 2.668, 5.441], [4.035, 8.096, 12.584], [5.512, 3.273, 8.596], [0.095, 1.511, 8.429], [10.085, 6.037, 11.332], [8.0, 6.778, 12.6], [2.067, 5.458, 11.134], [1.946, 6.889, 16.037], [6.562, 4.777, 6.072], [4.978, 0.824, 11.633], [10.42, 9.206, 13.226], [8.493, 10.165, 9.47], [9.449, 0.382, 8.331], [4.343, 6.039, 6.396], [8.344, 2.953, 5.594], [6.288, 1.479, 10.959], [5.535, 2.783, 10.147], [5.533, 7.518, 12.664], [0.892, 5.282, 7.267], [4.426, 1.811, 6.354], [4.299, 2.592, 7.778], [5.72, 2.302, 5.506], [7.454, 1.823, 23.128], [0.358, 1.04, 19.467], [2.201, 0.68, 23.548], [0.34, 6.515, 19.615], [3.953, 1.83, 23.128], [8.89, 7.365, 19.041], [9.43, 9.066, 17.838], [2.198, 5.934, 23.556], [0.451, 3.083, 21.549], [9.201, 8.373, 23.497], [4.065, 8.062, 16.088], [0.447, 10.483, 17.845], [4.107, 0.586, 19.48], [5.706, 0.68, 23.551], [3.97, 9.994, 17.772], [3.883, 4.66, 18.038], [5.801, 1.942, 19.792], [7.434, 0.721, 19.38], [9.267, 10.166, 19.876], [0.448, 5.609, 21.741], [3.949, 7.084, 23.126], [2.334, 8.724, 17.344], [9.202, 9.741, 22.019], [5.611, 3.337, 18.357], [7.47, 6.003, 19.428], [5.706, 4.808, 19.921], [9.587, 3.866, 18.044], [9.321, 4.909, 19.907], [9.199, 5.932, 23.559], [0.45, 1.826, 23.129], [5.702, 9.744, 22.023], [5.729, 9.934, 19.913], [5.701, 5.936, 23.555], [0.206, 5.59, 17.884], [9.02, 4.31, 13.069], [2.194, 0.152, 19.964], [7.454, 0.358, 21.731], [5.7, 3.122, 23.503], [9.202, 3.118, 23.511], [2.2, 9.747, 22.019], [2.198, 8.375, 23.492], [0.45, 8.335, 21.539], [7.452, 7.08, 23.128], [0.45, 0.362, 21.733], [9.201, 4.49, 22.036], [7.46, 3.081, 21.55], [5.697, 8.376, 23.498], [5.972, 7.066, 18.599], [3.952, 8.336, 21.54], [0.935, 2.871, 18.481], [4.129, 3.678, 14.608], [2.119, 5.452, 19.981], [0.831, 8.157, 18.631], [5.688, 8.66, 17.355], [5.344, 2.94, 16.146], [7.456, 8.33, 21.541], [3.95, 5.608, 21.743], [4.108, 5.469, 15.308], [3.954, 0.362, 21.735], [5.701, 4.496, 22.033], [2.203, 3.121, 23.503], [7.446, 9.712, 18.038], [9.084, 2.115, 19.086], [6.939, 1.839, 17.62], [0.449, 7.082, 23.125], [7.551, 4.523, 18.039], [3.973, 6.055, 19.475], [9.2, 0.675, 23.549], [3.384, 7.638, 18.626], [7.453, 5.608, 21.742], [2.198, 4.494, 22.032], [3.953, 3.083, 21.546], [7.504, 9.744, 14.939], [2.543, 3.366, 17.765], [3.815, 2.202, 18.363], [7.852, 2.424, 15.196], [3.84, 3.822, 12.295], [1.778, 9.82, 15.56], [5.595, 3.853, 11.911], [6.799, 8.294, 15.828], [2.13, 1.048, 15.103], [5.914, 3.912, 13.696], [10.285, 4.239, 15.977], [6.144, 0.391, 15.516], [0.172, 6.172, 15.876], [0.0, 9.297, 15.016], [3.588, 1.532, 13.955], [0.879, 3.416, 14.896], [7.698, 3.273, 13.634], [10.11, 7.902, 16.278], [9.078, 10.089, 15.911], [1.995, 4.367, 13.835]]}, "structure_after_r2SCAN": {"cell_angstrom": [10.5, 10.5, 29.0], "elements": "O O O O O Si Si O Si Si Si Si O O O O O O Si O O O Si O Si Si O Si Si O O O O O O Si O O O O Si O O O O Si Si Si O O O Si Si Si O O O O O O O Si O O O Si O O Si Si O O Hf Hf O Hf Hf O Hf O O O O O Hf O O O O Hf O O Hf Hf Hf Hf Hf O Hf O O Hf Hf O O O O O O O O Hf O O Hf O Hf O O O O O Hf O O Hf O O O O O Hf O O O O Hf O Hf O O O Hf O Ga Ga O O O O Al O Ga O O O Ga Ga O Al Ga O O O", "tags": "11100010101011010011110001001100010111001110101101010011110111000111000021212112221112111112212111112221211122222222222121111112212221112112122211111111111111111111", "positions_angstrom": [[7.234, 0.654, 9.941], [1.242, 7.819, 10.004], [2.501, 3.08, 15.82], [3.056, 2.138, 5.564], [9.836, 2.84, 7.856], [6.588, 8.017, 8.813], [9.386, 5.973, 12.753], [6.633, 6.939, 7.609], [2.76, 8.224, 9.614], [5.746, 5.693, 7.121], [6.634, 1.94, 15.868], [9.728, 3.36, 6.302], [7.945, 10.239, 13.066], [7.039, 2.515, 11.944], [7.892, 8.933, 8.658], [2.301, 0.757, 11.82], [4.562, 0.267, 6.731], [6.863, 2.815, 7.796], [6.645, 6.789, 11.727], [10.054, 1.172, 12.126], [9.219, 9.67, 10.779], [6.622, 7.606, 10.338], [1.737, 2.535, 6.397], [1.404, 1.349, 7.473], [3.181, 6.99, 6.976], [0.815, 6.264, 10.278], [0.522, 5.616, 8.805], [4.098, 9.515, 7.597], [9.383, 10.183, 12.322], [3.975, 9.649, 13.135], [2.936, 9.624, 8.749], [5.341, 8.984, 8.487], [10.031, 4.957, 6.427], [0.706, 1.544, 9.883], [1.696, 6.51, 6.575], [0.951, 1.62, 11.463], [3.613, 8.233, 10.977], [10.323, 6.442, 13.962], [3.284, 7.019, 8.611], [5.412, 4.876, 8.482], [3.738, 0.62, 12.566], [1.285, 3.172, 11.689], [6.322, 5.31, 11.239], [1.871, 3.975, 7.166], [0.709, 1.877, 14.362], [6.883, 3.196, 6.202], [3.419, 7.002, 15.099], [2.293, 4.334, 12.107], [3.531, 8.483, 6.475], [3.102, 7.301, 13.526], [0.426, 2.668, 5.441], [4.045, 8.154, 12.529], [5.512, 3.273, 8.596], [0.095, 1.511, 8.429], [10.066, 6.14, 11.263], [8.007, 6.846, 12.597], [2.076, 5.544, 11.068], [2.036, 6.996, 15.967], [6.562, 4.777, 6.072], [5.014, 0.852, 11.586], [10.446, 9.272, 13.114], [8.489, 10.174, 9.44], [9.449, 0.382, 8.331], [4.343, 6.039, 6.396], [8.344, 2.953, 5.594], [6.331, 1.495, 10.932], [5.546, 2.804, 10.142], [5.516, 7.514, 12.644], [0.892, 5.282, 7.267], [4.426, 1.811, 6.354], [4.299, 2.592, 7.778], [5.72, 2.302, 5.506], [7.555, 2.033, 22.899], [0.462, 1.215, 19.247], [2.302, 0.89, 23.319], [0.429, 6.682, 19.4], [4.054, 2.04, 22.899], [8.987, 7.537, 18.84], [9.508, 9.24, 17.659], [2.299, 6.144, 23.327], [0.551, 3.293, 21.32], [9.302, 8.583, 23.268], [4.144, 8.21, 15.913], [0.571, 10.652, 17.634], [4.188, 0.777, 19.262], [5.806, 0.89, 23.322], [4.038, 10.243, 17.531], [3.975, 4.88, 17.824], [5.891, 2.136, 19.606], [7.522, 0.903, 19.175], [9.371, 10.35, 19.658], [0.549, 5.819, 21.512], [4.05, 7.294, 22.896], [2.411, 8.921, 17.182], [9.302, 9.951, 21.79], [5.685, 3.515, 18.17], [7.565, 6.175, 19.2], [5.799, 5.002, 19.704], [9.636, 4.005, 17.837], [9.402, 5.08, 19.69], [9.3, 6.142, 23.329], [0.551, 2.036, 22.9], [5.803, 9.954, 21.794], [5.807, 10.123, 19.687], [5.802, 6.146, 23.326], [0.276, 5.746, 17.676], [9.08, 4.389, 12.965], [2.288, 0.309, 19.74], [7.554, 0.568, 21.501], [5.801, 3.332, 23.274], [9.303, 3.328, 23.282], [2.301, 9.957, 21.79], [2.298, 8.585, 23.262], [0.551, 8.545, 21.31], [7.552, 7.29, 22.899], [0.551, 0.572, 21.504], [9.301, 4.7, 21.807], [7.561, 3.291, 21.32], [5.798, 8.586, 23.268], [6.057, 7.238, 18.407], [4.052, 8.546, 21.31], [1.012, 3.061, 18.324], [4.173, 3.804, 14.47], [2.228, 5.658, 19.744], [0.933, 8.322, 18.454], [5.746, 8.847, 17.177], [5.385, 3.042, 15.992], [7.556, 8.54, 21.312], [4.051, 5.818, 21.513], [4.202, 5.603, 15.15], [4.055, 0.572, 21.506], [5.802, 4.706, 21.804], [2.304, 3.331, 23.274], [7.529, 9.883, 17.861], [9.171, 2.271, 18.875], [7.01, 2.005, 17.453], [0.55, 7.292, 22.896], [7.63, 4.705, 17.817], [4.092, 6.278, 19.256], [9.3, 0.885, 23.32], [3.545, 7.906, 18.457], [7.554, 5.818, 21.513], [2.299, 4.704, 21.803], [4.054, 3.293, 21.317], [7.566, 9.85, 14.824], [2.608, 3.604, 17.622], [3.865, 2.437, 18.239], [7.899, 2.484, 15.044], [3.879, 3.914, 12.185], [1.864, 9.948, 15.383], [5.635, 3.892, 11.804], [6.898, 8.39, 15.708], [2.216, 1.194, 15.021], [5.961, 3.969, 13.574], [10.312, 4.329, 15.831], [6.184, 0.469, 15.43], [0.253, 6.315, 15.761], [0.083, 9.459, 14.882], [3.678, 1.628, 13.877], [0.923, 3.521, 14.774], [7.752, 3.358, 13.505], [10.207, 8.065, 16.122], [9.146, 10.25, 15.756], [2.046, 4.465, 13.73]]}, "run_times": ["melt and quench of 2 cells with the learned potential PET-MAD, 64 runs (164 atoms): 2,758 to 4,999 s each on 4 vCPUs (AMD EPYC, Intel Xeon).", "r²SCAN relaxation, 128 runs (164 atoms): 114 to 558 s each on 16 vCPUs (AMD EPYC, Intel Xeon).", "HSE06 single point, 4 runs (164 atoms): 427 to 525 s each on 16 vCPUs (AMD EPYC)."]}